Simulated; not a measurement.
{"formula": "TaRuRh2", "space_group": "P4/mmm", "property": "Mössbauer parameters", "of": {"nucleus": "99Ru"}, "method": {"name": "r²SCAN", "program": "dft", "known_error": "In our tests its isomer shifts missed 11 measured ones by 0.06 mm/s on average, of a range of 1.9."}, "notes": ["The parameters are for atoms at rest. Velocities are for the γ ray of 89.4 keV. The coupling is eQVzz, for the excited level's tabulated quadrupole moment Q of +231 mb (Stone, IAEA, INDC(NDS)-0833, 2021).", "The isomer shift is against Ru metal, from the density at the nucleus by a straight line that is fitted to the measured shifts of 11 sites. Four of those are complex ions, which we calculated in salts of our own choice. We haven't compared this nucleus's calculated couplings with measured ones.", "Spin–orbit coupling is left out, which can move the gradients at and beside Ta. In our tests it moved some heavy elements' by next to nothing, and Bi's in Bi₂Se₃ by over half."], "values": {"sites": {"Ru": {"isomer_shift_mm_per_s": -0.05, "quadrupole_coupling_mm_per_s": -0.15, "Vzz_1e21_V_per_m2": -1.88, "asymmetry": 0, "Vzz_axis": "along c"}}}, "structure": {"cell": {"a": 3.848, "c": 3.9}, "sites": [["Ta", "1a", 0, 0, 0], ["Ru", "1c", 0.5, 0.5, 0], ["Rh", "2e", 0, 0.5, 0.5]], "relaxed_in": "r²SCAN", "starting_structure": "a calculated one from the Alexandria database"}, "ground_state": {"method": "r²SCAN", "program": "dft", "energy_above_hull_meV_per_atom": 19, "magnetic_order": "none"}, "notes_on_the_results": {"notes": ["By Löwdin's projections, Ru's d orbitals hold 7.30 electrons, and dxy + dx²−y² − (dxz + dyz)/2 − dz² is +0.08, with z along the axis of Vzz. These counts move charge from anions to cations, so they compare only between sites with like neighbours, and to about 0.03 electron. A positive imbalance makes Vzz more positive, but uneven p orbitals, which aren't counted, often outweigh it."]}, "run_times": {"this_property": ["r²SCAN single point with electric field gradients (4 atoms, 17,100 k-points): 17 s on 16 vCPUs (AMD EPYC).", "r²SCAN single point with electric field gradients (4 atoms, 6,750 k-points): 26 s on 4 vCPUs (AMD EPYC).", "r²SCAN single point (4 atoms, 3,456 k-points): 18 s on 4 vCPUs (AMD EPYC).", "Together these used 7.5 vCPU-minutes."]}}